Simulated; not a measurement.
{"formula": "Ba2ThIrO6", "space_group": "Fm-3m", "property": "Bader charges", "method": {"name": "r²SCAN, with Bader's analysis of the density", "program": "our DFT code", "known_error": "In our tests on over 100 crystals, our DFT code's and VASP's mean charges of an element differed by 0.01 e in the median, and by about 0.3 e at most, in perchlorates, where our DFT code's match a calculation with all the electrons."}, "notes": ["A Bader charge is not an oxidation state: in a salt it's usually smaller, and in an alloy it also counts how the atoms share the space.", "Our own script averages the atoms' charges, and gives any maximum of the density on a bond between two like atoms of a non-metal or metalloid to those atoms.", "Electrons between the atoms, as in an electride, count as an atom's unless the density has a maximum there.", "The values leave out spin–orbit coupling.", "The remaining notes are on the crystal's structure and ground state.", "Without a U, r²SCAN can turn an insulating oxide or halide with moments into a metal.", "The magnetic orders were compared without spin–orbit coupling, which is strong on Ir, and can change which is lowest.", "r²SCAN can give a metal moments that are too large, or that the real one lacks, and can choose the wrong order."], "caution": "The crystal's structure or ground state is in some doubt; see the notes after the results.", "values": {"mean_charges_e": {"Ba": 1.58, "Th": 2.6, "Ir": 1.79, "O": -1.26}, "mean_basin_volumes_Å3": {"Ba": 23.4, "Th": 16.8, "Ir": 11.9, "O": 13.4}}, "structure": {"cell": {"a": 8.541}, "sites": [["Ba", "8c", 0.25, 0.25, 0.25], ["Th", "4a", 0, 0, 0], ["Ir", "4b", 0.5, 0.5, 0.5], ["O", "24e", 0.2654, 0, 0]], "relaxed_in": "r²SCAN", "starting_structure": "a calculated one from the Alexandria database"}, "ground_state": {"method": "r²SCAN", "program": "our DFT code", "energy_above_hull_meV_per_atom": 23, "magnetic_order": "ferromagnetic"}, "notes_on_the_results": {"notes": ["The remaining notes are on the crystal's structure and ground state.", "The Ir ions lie on a symmetry axis and, by a rough count from the net moment, may have their d level partly filled. Uniform strains that split it led to no clearly lower state, but no run started from a Jahn–Teller distortion that alternates from ion to ion. So r²SCAN could have missed a gap that needs such a distortion, or an order of the orbitals or charges.", "Spin–orbit coupling takes the ground state's density of states at the Fermi level from 0.41 to 0.27 per eV per atom.", "Spin–orbit coupling takes the ground state's largest spin moment from 0.48 to 0.30 μB."]}, "run_times": {"this_property": ["Our DFT code, r²SCAN single point with Bader charges (10 atoms, 8×8×8 k-mesh, spin-polarised): 26 s on 4 vCPUs (Intel Xeon)."]}}